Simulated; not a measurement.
{"formula": "SrIn2O4", "space_group": "Pnma", "property": "relaxed structure and ground state", "method": {"name": "PBE", "program": "VASP 6.6.1", "in_general": "The crystal is relaxed with density functional theory in VASP, a plane-wave PAW code, using PBE, a GGA functional, with spin. DFT starts from a learned potential's guess (PET-MAD or PET-OMat) where that lies near the starting structure, and from the starting structure too where the guess goes far. A few collinear magnetic orders are tried wherever a moment survives, and the relaxation keeps the starting symmetry unless such an order lowers it. All this is at 0 K, for perfectly ordered crystals, without zero-point energy, spin–orbit coupling, a Hubbard U or long-range dispersion forces. VASP gives the energies, forces and stresses, and our own optimiser moves the atoms and the cell, with the stress corrected for the finite cutoff."}, "values": {"volume_Å3_per_atom": 13.75, "density_g_per_cm3": 6.58, "formation_energy_eV_per_atom": -1.944, "band_gap_eV": 1.82, "least_direct_gap_eV": 1.87, "magnetic_order": "none"}, "structure": {"cell": {"a": 9.965, "b": 3.317, "c": 11.649}, "sites": [["Sr", "4c", 0.244, 0.25, 0.1522], ["In", "4c", 0.0692, 0.25, 0.3886], ["In", "4c", 0.0813, 0.25, 0.8939], ["O", "4c", 0.0814, 0.25, 0.5744], ["O", "4c", 0.2936, 0.25, 0.8325], ["O", "4c", 0.379, 0.25, 0.522], ["O", "4c", 0.4762, 0.25, 0.2828]], "relaxed_in": "PBE", "starting_structure": "a measured one from the Crystallography Open Database", "before_relaxation": {"space_group": "Pnma", "cell": {"a": 9.809, "b": 3.265, "c": 11.449}, "sites": [["Sr", "4c", 0.2447, 0.25, 0.1528], ["In", "4c", 0.0708, 0.25, 0.3889], ["In", "4c", 0.0804, 0.25, 0.8936], ["O", "4c", 0.083, 0.25, 0.571], ["O", "4c", 0.296, 0.25, 0.827], ["O", "4c", 0.379, 0.25, 0.519], ["O", "4c", 0.477, 0.25, 0.278]]}}, "measured": ["Measured at an unlisted temperature: a = 9.809 Å, b = 3.265 Å and c = 11.449 Å (Zeitschrift für anorganische und allgemeine Chemie, 1973; COD 2002261). The relaxed volume is 5.0% larger. In the measured cell, the relaxed fractional coordinates put every atom within 0.07 Å of its measured place."], "notes_on_the_results": {"notes": ["Relaxed SrIn₂O₄: space group Pnma, 28 atoms in the primitive cell, 13.75 Å³ per atom, 6.58 g/cm³", "Neighbours: Sr has 8 O at 2.56 to 2.77 Å. In1 and In2 have 6 O at 2.17 to 2.28 Å [InO₆ octahedron, angles 81 to 105°]. O1, O2 and O3 have 3 In at 2.17 to 2.28 Å and 2 Sr at 2.56 to 2.70 Å. O4 has 3 In (2 at 2.18 and 1 at 2.20 Å) and 2 Sr at 2.77 Å. The shortest Sr–In distance is 3.26 Å, Sr–Sr 3.32 Å and In–In 3.32 Å.", "Formation energy: −1.944 eV per atom, from fcc Sr (space group Fm-3m), tetragonal In (space group I4/mmm) and O₂ molecules.", "Magnetism: no moments survive from a start with parallel spins.", "Band gap (PBE): 1.82 eV, indirect, from a point near k = (0.5, 0.17, 0.5) to Γ. The least direct gap is 1.87 eV, at Γ. Here k is in the reciprocal axes of the conventional cell."]}, "run_times": {"this_calculation": ["VASP, PBE single point, 2 runs (28 atoms): 3.0 min (12 k-points, spin-polarised, light settings) and 3.7 min (81 k-points) on 32 vCPUs (AMD EPYC).", "The learned potential PET-OMat, finite-difference Hessian to precondition DFT's relaxation (28 atoms): 12 s on 4 vCPUs (Intel Xeon).", "VASP, PBE relaxation (28 atoms, 12 k-points, 3 steps): 5.4 min on 32 vCPUs (AMD EPYC).", "VASP, PBE single point with band energies (28 atoms, 24 k-points, bands at 99 k-points): 13 min on 32 vCPUs (AMD EPYC).", "Together these used 13 vCPU-hours."]}}